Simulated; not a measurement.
{"formula": "SrPdGeO5", "space_group": "C2/c", "property": "refractive index and optical absorption", "method": {"name": "r²SCAN by independent particles, moved to HSE06's gap, without excitons, local fields, phonons or spin–orbit coupling", "program": "dft", "known_error": "In our tests on 54 crystals with direct gaps over 1.2 eV, it missed the refractive index measured below the gap by 3% on average, while Abbe numbers were about a quarter too high, and absorption near the edge was often only half the measured."}, "notes": ["The onsets share the error of HSE06's gap. We have no test on such crystals, and in our tests on nine compounds of Pd, Pt or Ir without moments, none an oxide, fluoride or chloride, HSE06 missed the measured gap by 0.3 eV on average, either way.", "Coordinates of k are in the reciprocal axes of the conventional cell."], "caution": "Some of these results are doubtful; see the notes after them.", "values": {"refractive_index_at_long_wavelengths": 2.44, "electronic_permittivity": 5.93, "refractive_index_at_589_nm": 2.64, "refractive_index_at_589_nm_by_polarisation": {"nearly perpendicular to the bc plane": 2.48, "along b": 2.74, "at 3° from c": 2.71}, "birefringence_at_long_wavelengths": 0.077, "birefringence_at_589_nm": 0.263, "abbe_number": null, "onset_of_direct_absorption_at_1_per_μm_eV": 1.72, "onset_above_band_gap_eV": 0.28, "onset_of_direct_absorption_at_10_per_μm_eV": 2.96, "direct_absorption_at_589_nm_per_μm": 7.7, "efficiency_of_an_ideal_solar_cell_0.5_μm_thick_by_direct_absorption_percent": 24.4}, "structure": {"cell": {"a": 6.778, "b": 9.181, "c": 7.251, "beta": 115.08}, "sites": [["Sr", "4e", 0, 0.3393, 0.25], ["Pd", "4a", 0, 0, 0], ["Ge", "4e", 0, 0.6945, 0.25], ["O", "4e", 0, 0.0812, 0.25], ["O", "8f", 0.1043, 0.2027, 0.6073], ["O", "8f", 0.1908, 0.4269, 0.9285]], "relaxed_in": "r²SCAN", "starting_structure": "a calculated one from the Alexandria database"}, "ground_state": {"method": "r²SCAN", "program": "dft", "energy_above_hull_meV_per_atom": 32, "magnetic_order": "none"}, "notes_on_the_results": {"notes": ["Every transition is moved up by 1.22 eV, which makes the least direct gap 1.50 eV, as in HSE06. The band gap in HSE06 is 1.44 eV, and without phonons nothing is absorbed between the two.", "The transition across r²SCAN's least direct gap, at the zone-boundary point k = (0, 1, 0), is forbidden or nearly so: its Kane energy 2|p|²/m is under 0.01 eV. No transition at that point up to 3.0 eV higher has a mean Kane energy of 1 eV.", "Some polarisation reaches 1 per μm at 1.70 eV, and at 1.87 eV all of them do, a spread of 0.17 eV. The first polarisation lies nearly perpendicular to the bc plane and the last at 3° from c, 83° apart.", "Up to 8 eV, the mean ε₂, smoothed, has a peak of 11 at 3.8 eV.", "Light of 589 nm lies above the direct gap, so the index there is the real part of a complex one, which we haven't tested and which can change fast with the wavelength. The mean index doesn't rise from 656 nm to 486, where it is 2.69 and 2.58, so it has no Abbe number.", "Sunlight (AM1.5G) offers 31.2 mA/cm² above the band gap of 1.44 eV, of which a film 500 nm thick on a mirror, with no reflection at its front, absorbs 23.3 by direct transitions. With only the radiative loss of a perfect absorber with that gap, a film's efficiency would be 24.4%. That is as uncertain as the absorption near the edge.", "The shift exceeds the gap that it corrects, so the strength of the absorption near the edge is uncertain.", "The remaining notes are on the crystal's structure and ground state.", "In r²SCAN, a gap as narrow as this crystal's is often half the real one, or less."]}, "run_times": {"this_property": ["HSE06 single point with band energies (16 atoms, 84 k-points, bands at 7 k-points): 45 s on 16 vCPUs (AMD EPYC).", "r²SCAN single point with independent-particle optics, 2 runs (16 atoms, 180 k-points): 15 s (1 k-point for the optics, 39 empty bands) and 4.1 min (66 empty bands) on 16 vCPUs (AMD EPYC).", "Together these used 81 vCPU-minutes."]}}